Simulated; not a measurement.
{"formula": "Ag2PdO2", "space_group": "Immm", "property": "the gap's shift by zero-point motion and by warming, and its slope", "method": {"name": "the gap with temperature, starting from the crystal as relaxed in r²SCAN", "program": "VASP 6.6.1; our DFT code; the learned potential PET-OMAD; the learned potential PET-MAD", "settings": {"functional": "r2SCAN"}, "run_in": "r²SCAN", "in_general": "Second-order perturbation theory (Allen, Heine and Cardona, non-adiabatic) shifts the ground state's band edges by PBEsol's or r²SCAN's harmonic phonons, corrected for long polar waves. Thermal expansion comes from a learned potential, which relaxes the crystal itself, and its effect from the ground state's method. Anharmonicity, spin–orbit coupling and excitons are omitted. PBE's zero-point shifts mostly lie within 25% of measured ones (Miglio and others, 2020), and slopes are usually too gentle. A run that names no functional takes r²SCAN where the tool allows that for the crystal, and otherwise PBEsol. In our tests on 15 crystals, r²SCAN's zero-point shifts were 40% over measured ones at the median. PBEsol's shifts are ABINIT's or Quantum ESPRESSO 7.5's, with our own pseudopotentials. r²SCAN's are VASP's, from displaced supercells. Our scripts join the sums and work out α, the expansion, supercells' force constants and, outside ABINIT, the longest waves."}, "caution": "Some of these results are doubtful; see the notes after them.", "structure": {"cell": {"a": 3.01, "b": 4.554, "c": 9.938}, "sites": [["Ag", "4i", 0, 0, 0.3576], ["Pd", "2a", 0, 0, 0], ["O", "4j", 0.5, 0, 0.1392]], "relaxed_in": "r²SCAN", "starting_structure": "a measured one from the Crystallography Open Database"}, "values": {"zero-point_shift_of_the_gap_with_r²SCAN's_phonons_in_meV": null, "shift_of_the_gap_at_300_K_from_the_static_crystal's_with_r²SCAN's_phonons_in_meV": null, "change_of_the_gap_with_temperature_near_300_K_with_r²SCAN's_phonons_in_meV/K": null, "change_of_the_gap_with_temperature_near_300_K_at_a_fixed_lattice_with_r²SCAN's_phonons_in_meV/K": -0.098, "zero-point_shift_of_the_gap_at_a_fixed_lattice_with_r²SCAN's_phonons_in_meV": -80, "shift_of_the_gap_at_300_K_at_a_fixed_lattice_with_r²SCAN's_phonons_in_meV": -86, "band_gap_at_300_K_with_r²SCAN's_phonons_in_eV": null, "Fröhlich_coupling_α_of_the_more_strongly_coupled_carrier_with_r²SCAN's_phonons": 1.4}, "notes_on_the_results": {"notes": ["The gap with temperature, by the non-adiabatic theory of Allen, Heine and Cardona in VASP, with r²SCAN's electrons and harmonic phonons in the ground state's own cell. Between the ground state's band edges this calculation has a gap of 0.24 eV.", "At a fixed lattice, zero-point motion moves the valence edge (at the zone-boundary point k = (0.5, 0.5, 0.5)) by +42 meV and the conduction edge (at Γ) by −38, and so the gap by −80. At 300 K these are +7, −79 and −86 meV.", "For comparison, the long-range field of polar phonons alone would bind a hole by 25 meV (α = 1.4, with ⟨√m⟩² = 0.85 electron masses), and an electron by 22 meV (α = 1.3, with ⟨√m⟩² = 0.58 electron masses). That is Fröhlich's αħω, with ε∞ = 9.8, ε₀ = 22.6 and a mean polar phonon of 17 meV. The Born charges and ε∞ are by perturbation theory in our DFT code, with r²SCAN.", "The phonons' mean energy is 28 meV. The atoms' root mean square displacements along one axis at 0 and 300 K are, in pm: O 6.1 and 12.6; Pd 3.8 and 10.5; Ag 4.7 and 13.7.", "The crystal distorts, or has imaginary modes at rest or under a slight strain, in the learned potential PET-OMAD, which relaxes the structure in place of DFT. The thermal expansion is left out, since in the learned potential PET-MAD, which relaxes the structure in place of DFT, the crystal's phonons, averaged over its pulls and pushes, have an imaginary mode of 22i cm⁻¹. It may be unstable, or turn so under a slight strain, but a potential can also invent such a mode.", "Without the expansion there are no totals. At a fixed lattice, the gap changes by −0.098 meV/K near 300 K.", "The phonons were calculated in one supercell, of 80 atoms and with one wave vector for its electrons, and interpolated to a mesh of 24×24×24, with a correction for longer polar waves. Halving that mesh moves the shifts at 0 and 300 K by 14 and 6 meV, and the slope by 0.04 meV/K. The sum's broadening, of 20 meV, makes the polar phonons' part of the slope a tenth or two too steep. The gap is narrower than any on which the supercell's one wave vector has been tested, so that may screen the vibrations wrongly. A few long sound waves come out imaginary or next to zero from the interpolation, and the imaginary ones are left out."]}, "run_times": {"this_calculation": ["Our DFT code, r²SCAN single point (5 atoms, 320 k-points): 4 s on 4 vCPUs (AMD EPYC).", "Our DFT code, r²SCAN DFPT permittivity and Born charges with their ground state (5 atoms, 320 k-points, 1,152-point k-mesh for the field's response in a reduced basis): 97 s on 16 vCPUs (AMD EPYC).", "The learned potential PET-OMAD, relaxation, and quasi-harmonic phonons in supercells (5-atom unit cell): 88 s on 4 vCPUs (AMD EPYC).", "The learned potential PET-MAD, relaxation, and quasi-harmonic phonons in supercells (5-atom unit cell): 93 s on 4 vCPUs (AMD EPYC).", "Our DFT code, r²SCAN single point with band energies, 6 runs (5 atoms, 320 k-points): from 3 s (bands at 16 k-points) to 3 s (bands at 10 k-points) on 4 vCPUs (AMD EPYC), summing to 18 s."]}}